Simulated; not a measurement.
{"formula": "Ba2CuAu", "space_group": "Pmc2_1", "property": "orbital make-up of the electronic states", "method": {"name": "r²SCAN, with Löwdin's projections of the states", "program": "our DFT code", "known_error": "In our tests on 61 crystals, our DFT code and VASP agreed within 0.05 eV on a centre and 1 point on a share nine times in ten, but another choice of orbitals often changes a share by 10 to 60% of itself, and typically moves a centre by 0.1 eV, or by 0.3 for an early metal's d and 0.7 for a metal's p."}, "notes": ["Our DFT code projects the states on free atoms' orbitals, made orthogonal by Löwdin's method, and our own script averages over energy, so counts and shares are approximate.", "A shell's centre is the mean energy of the middle 80% of its filled states, over all its element's atoms, and its marks are the means around their 10% and 90% points. Its count includes its share of the bonds, so a formally empty shell has one too.", "Energies are from the Fermi level, and states are counted down to −12 eV, or −17 for Ba 5p. A shell may have gaps between its marks, so its centre is a mean and needn't be a level. Weight in a distant band can pull a mark far out, and the centre too.", "Densities of states are of both spins, and are converged to about 5%, except beside narrow peaks and in dips. Those at the Fermi level are averaged over about 0.1 eV, so beside a steep edge they take in its tail.", "The rest of the states lies in shells that aren't named, such as most elements' outer s, or in no orbital, as between the atoms. Most metals' empty p shells aren't projected on, so their neighbours' counts and shares take in part of that weight.", "The empty d shell of Ba is projected on for the shares, and not for the counts.", "The d shell of Ba is wide enough to take in part of the neighbours' states, so its weight at the Fermi level can be too high.", "These states are calculated without spin–orbit coupling, which would split Au 5d and Ba 5p."], "values": {"filled_shells": {"Ba 5p": {"electrons_per_atom": 6.0, "centre_eV": -14.35, "lower_mark_eV": -14.6, "upper_mark_eV": -14.1}, "Cu 3d": {"electrons_per_atom": 9.9, "centre_eV": -2.71, "lower_mark_eV": -3.2, "upper_mark_eV": -2.4}, "Au 5d": {"electrons_per_atom": 9.8, "centre_eV": -4.78, "lower_mark_eV": -5.1, "upper_mark_eV": -4.2}}, "states_at_the_fermi_level_per_eV_per_atom": 0.62, "mean_states_per_eV_per_atom_in_ranges_from_the_fermi_level": {"−1.5 to 0 eV": 0.34, "−0.3 to 0 eV": 0.54, "0 to 0.3 eV": 0.71, "0 to 1.5 eV": 1.21}, "shares_at_the_fermi_level_percent": {"Ba 5d": 65, "Cu 3d": 2, "Au 5d": 2, "the rest": 32}, "states_at_the_fermi_level_per_eV_per_atom_of_its_element": {"Ba 5d": 0.81, "Cu 3d": 0.049, "Au 5d": 0.04}}, "structure": {"cell": {"a": 4.703, "b": 6.47, "c": 8.639}, "sites": [["Ba", "2a", 0, 0.1232, 0], ["Ba", "2b", 0.5, 0.3753, 0.3609], ["Cu", "2a", 0, 0.3445, 0.6512], ["Au", "2b", 0.5, 0.1472, 0.7117]], "relaxed_in": "r²SCAN", "starting_structure": "a calculated one from the Open Quantum Materials Database"}, "ground_state": {"method": "r²SCAN", "program": "our DFT code", "energy_above_hull_meV_per_atom": 33, "magnetic_order": "none"}, "notes_on_the_results": {"notes": ["Within 1.5 eV of the Fermi level the density of states, per eV and atom and averaged over about 0.1 eV, is highest (2.08) at +1.15 eV. It stays above half of that from +0.73 to +1.48 eV. Within 1.5 eV of the Fermi level it is lowest (0.008) at −1.35 eV."]}, "run_times": {"this_property": ["Our DFT code, r²SCAN single point with density of states, 2 runs (8 atoms, 192 k-points, 1,120-point k-mesh for the density of states): 47 to 53 s each on 16 vCPUs (AMD EPYC).", "Of these, the runs added for the analysis of the shells (methods run: r²SCAN) used 13 vCPU-minutes.", "Of these, the runs added for the analysis of the Fermi level (methods run: r²SCAN) used 14 vCPU-minutes.", "A calculation may also rest on runs that weren't added for it."]}}